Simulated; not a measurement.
{"formula": "Ba5NbN5", "space_group": "Pbcm", "property": "refractive index and optical absorption", "method": {"name": "r²SCAN by independent particles, moved to HSE06's gap, without excitons, local fields, phonons or spin–orbit coupling", "program": "dft", "known_error": "In our tests on 54 crystals with direct gaps over 1.2 eV, it missed the refractive index measured below the gap by 3% on average, while Abbe numbers were about a quarter too high, and absorption near the edge was often only half the measured."}, "notes": ["The onsets share the error of HSE06's gap. In our tests on 150 semiconductors to which it gave 1 to 4 eV, HSE06 missed the measured gap by 0.3 eV on average, and was up to about 1 eV too narrow in ionic ones.", "The remaining notes are on the crystal's structure and ground state.", "The gap in r²SCAN is typically 20 to 30% too narrow, by our tests."], "caution": "Some of these results are doubtful; see the notes after them.", "values": {"refractive_index_at_long_wavelengths": 2.51, "electronic_permittivity": 6.29, "refractive_index_at_589_nm": 2.76, "refractive_index_at_589_nm_by_polarisation": {"along a": 2.76, "along b": 2.78, "along c": 2.74}, "birefringence_at_long_wavelengths": 0.021, "birefringence_at_589_nm": 0.036, "abbe_number": null, "onset_of_direct_absorption_at_1_per_μm_eV": 2.43, "onset_above_band_gap_eV": 0.52, "onset_of_direct_absorption_at_10_per_μm_eV": 2.87, "direct_absorption_at_589_nm_per_μm": 0.014, "efficiency_of_an_ideal_solar_cell_0.5_μm_thick_by_direct_absorption_percent": 11.2}, "structure": {"cell": {"a": 6.752, "b": 18.856, "c": 7.676}, "sites": [["Ba", "4c", 0.0381, 0.25, 0], ["Ba", "4d", 0.1914, 0.0793, 0.25], ["Ba", "4d", 0.4943, 0.2342, 0.25], ["Ba", "8e", 0.278, 0.5728, 0.0077], ["Nb", "4d", 0.2846, 0.409, 0.25], ["N", "4d", 0.0216, 0.4553, 0.25], ["N", "4d", 0.1563, 0.6825, 0.25], ["N", "4d", 0.4808, 0.485, 0.25], ["N", "8e", 0.3467, 0.1491, 0.5421]], "relaxed_in": "r²SCAN", "starting_structure": "a guess, made by putting other elements into another crystal's structure, and relaxing or resizing it with learned potentials"}, "ground_state": {"method": "r²SCAN", "program": "dft", "energy_above_hull_meV_per_atom": 2, "magnetic_order": "none"}, "notes_on_the_results": {"notes": ["Every transition is moved up by 0.56 eV, which makes the least direct gap 2.05 eV, as in HSE06. The band gap in HSE06 is 1.92 eV, and without phonons nothing is absorbed between the two.", "The transition across r²SCAN's least direct gap, at Γ, is forbidden or nearly so: its Kane energy 2|p|²/m is under 0.01 eV. The first transition at that point whose mean Kane energy is 1 eV or more lies 1.20 eV higher.", "Direct absorption that is under 1 per μm, but can still matter in a thick piece, begins at the least direct gap of 2.05 eV.", "Some polarisation reaches 1 per μm at 2.39 eV, and at 2.47 eV all of them do, a spread of 0.08 eV. By axis, it is first reached at 2.45 eV along a, 2.47 eV along b and 2.39 eV along c.", "Up to 9 eV, the mean ε₂, smoothed by 0.1 eV, has a peak of 6.9 at 5.1 eV.", "Light of 589 nm lies above the direct gap, so the index there is the real part of a complex one, which we haven't tested and which can change fast with the wavelength. The mean index rises by 0.3376 from 656 to 486 nm, for an Abbe number of 5.2, which doesn't count, since the crystal absorbs at or near those wavelengths.", "Sunlight (AM1.5G) offers 16.6 mA/cm² above the band gap of 1.92 eV, of which a film 500 nm thick on a mirror, with no reflection at its front, absorbs 7.6 by direct transitions. With only the radiative loss of a perfect absorber with that gap, a film's efficiency would be 11.2%."]}, "run_times": {"this_property": ["HSE06 single point with band energies (44 atoms, 8 k-points, bands at 5 k-points): 46 s on 32 vCPUs (AMD EPYC).", "r²SCAN single point with independent-particle optics (44 atoms, 18 k-points, 478 bands, k·p interpolation between the k-points): 80 s on 16 vCPUs (AMD EPYC).", "r²SCAN single point with independent-particle optics (44 atoms, 18 k-points, 1 k-point for the optics, 183 empty bands): 56 s on 16 vCPUs (AMD EPYC).", "Together these used 61 vCPU-minutes."]}}